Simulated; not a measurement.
{"formula": "Y3RuPd2", "space_group": "P4/mmm", "property": "surface energy and work function", "of": {"face": "(1 0 1)", "termination": "YPd, with YRu at 1.10 Å beneath it as cut"}, "method": {"name": "r²SCAN on a slab", "program": "dft", "known_error": "In our r²SCAN tests, work functions were 0.2 eV too low on average and up to 0.7 (37 faces of 16 crystals), and five elements' mean surface energies within 21% of measurement; compounds' are untested."}, "notes": ["The surface stress is rough: in our test on one face of a metal, it went from 0.8 to 1.9 N/m with the mesh and the thickness.", "The cut breaks 21.0 Y–Pd (3.00 to 3.05 Å), 10.5 Y–Ru (2.94 Å), 10.5 Y–Y (3.32 to 3.44 Å), 7.9 Pd–Pd (3.44 to 3.51 Å) and 2.6 Ru–Ru (3.44 Å) bonds per nm², for the two new faces together.", "The slab is bare and stoichiometric. A learned potential (PET-OMat) chose its cut and starting positions, from which r²SCAN relaxed it. A reconstruction may have been missed, and no other thickness was tried."], "structure": {"cell": {"a": 3.44, "c": 10.516}, "sites": [["Y", "1a", 0, 0, 0], ["Y", "2g", 0, 0, 0.3423], ["Ru", "1d", 0.5, 0.5, 0.5], ["Pd", "2h", 0.5, 0.5, 0.1668]], "relaxed_in": "r²SCAN", "starting_structure": "a calculated one from the Alexandria database", "slab": {"atoms": 30, "thickness_A": 16.3, "surface_cell": {"a": 3.44, "b": 11.06, "gamma": 90.0}}}, "values": {"surface_energy_J_per_m2": 1.63, "work_function_eV": 3.3, "tensile_surface_stress_averaged_over_directions_N_per_m": 0.9, "outer_atoms_move_out_from_slab_middle_A": {"Pd": -0.22, "Y": -0.12}}, "ground_state": {"method": "r²SCAN", "program": "dft", "energy_above_hull_meV_per_atom": 11, "magnetic_order": "none"}, "run_times": {"this_property": ["The learned potential PET-OMat, first guess at the structure, which DFT may not use (6 atoms): 10 s on 4 vCPUs (AMD EPYC).", "The learned potential PET-OMat, screening and relaxations of candidate slabs, 4 runs (at most 112 atoms): from 22 s (1 face) to 2.2 min (14 faces) on 16 vCPUs, summing to 4.2 min.", "r²SCAN relaxation in a fixed cell (6 atoms, 121 k-points, cell with vacuum, 4 steps): 17 s on 4 vCPUs (AMD EPYC).", "r²SCAN relaxation in a fixed cell, 4 runs (cell with vacuum): from 37 s (30 atoms, 44 k-points, 4 steps) to 2.0 min (60 atoms, 22 k-points, 6 steps) on 16 vCPUs, summing to 5.2 min.", "r²SCAN single point, 4 runs (6 atoms): from 30 s (1,792 k-points) to 73 s (1,600 k-points) on 4 vCPUs, summing to 2.8 min.", "r²SCAN single point, 6 runs: from 13 s (12 atoms, 912 k-points) to 88 s (60 atoms, 48 k-points, cell with vacuum) on 16 vCPUs (AMD EPYC), summing to 5.5 min.", "Together these used 4.2 vCPU-hours.", "These runs were for 5 cuts of its faces together."]}}